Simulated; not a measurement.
{"formula": "Mn2FeReO6", "space_group": "P2_1/c", "property": "electric field gradients and quadrupole couplings", "method": {"name": "r²SCAN+U (U = 1.7 eV on Mn and 2.5 eV on Fe)", "program": "dft", "known_error": "In our tests on 74 crystals, none a known magnet or with a U, 83 quadrupole couplings lay typically 10% from the measured ones, but small ones can be far off, and in four salts with nearly degenerate d orbitals Fe's Mössbauer splittings were mostly 1.6 to 3 times too large."}, "notes": ["The gradients are for atoms at rest. Vzz is the tensor's principal value of largest size. A coupling is the size of eQVzz/h, for the isotope's tabulated quadrupole moment Q (Stone, IAEA, INDC(NDS)-0833, 2021). A site's number counts its element's sites in the structure's order. The gradients are calculated with harder PAW data than usual, which can change the gradients at elements other than Re by about a tenth.", "Spin–orbit coupling is left out, which can move the gradients at and beside Re. In our tests it moved some heavy elements' by next to nothing, and Bi's in Bi₂Se₃ by over half.", "The gradients are those of the magnetic state, whose order, uneven filling of the orbitals or slight distortion can give a site a gradient or an asymmetry that the structure's symmetry forbids. Where it makes a site's atoms differ, the largest is given. An NQR line leaves out the hyperfine field of that order, which would split it.", "The remaining notes are on the crystal's structure and ground state.", "The magnetic orders were compared without spin–orbit coupling, which is strong on Re, and can change which is lowest.", "r²SCAN+U can choose the wrong magnetic order, or give one to a crystal that really has none."], "caution": "Some of these results are doubtful; see the notes after them.", "structure": {"cell": {"a": 5.214, "b": 5.349, "c": 9.351, "beta": 124.26}, "sites": [["Mn", "4e", 0.2373, 0.0487, 0.7462], ["Fe", "2a", 0, 0, 0], ["Re", "2d", 0.5, 0, 0.5], ["O", "4e", 0.1315, 0.1819, 0.4417], ["O", "4e", 0.2546, 0.7023, 0.4246], ["O", "4e", 0.3936, 0.0712, 0.2705]], "relaxed_in": "r²SCAN+U (U = 1.7 eV on Mn and 2.5 eV on Fe)", "starting_structure": "a calculated one from the Materials Project"}, "values": {"sites": {"Mn": {"Vzz_1e21_V_per_m2": -4.33, "asymmetry": 0.0, "isotope": "55Mn", "quadrupole_coupling_size_MHz": 34.6, "highest_NQR_line_MHz": 10.4}, "Fe": {"Vzz_1e21_V_per_m2": 13.2, "asymmetry": 0.46}, "Re": {"Vzz_1e21_V_per_m2": -21.5, "asymmetry": 0.92, "Vzz_axis": "at 36° to its shortest bond (to O)", "isotope": "187Re", "quadrupole_coupling_size_MHz": 1009, "highest_NQR_line_MHz": 271}, "O1": {"Vzz_1e21_V_per_m2": 3.15, "asymmetry": 0.49, "isotope": "17O", "quadrupole_coupling_size_MHz": 1.95, "highest_NQR_line_MHz": 0.561}, "O2": {"Vzz_1e21_V_per_m2": 1.96, "asymmetry": 0.83, "isotope": "17O", "quadrupole_coupling_size_MHz": 1.21, "highest_NQR_line_MHz": 0.33}, "O3": {"Vzz_1e21_V_per_m2": -2.64, "asymmetry": 0.7, "isotope": "17O", "quadrupole_coupling_size_MHz": 1.64, "highest_NQR_line_MHz": 0.455}}}, "ground_state": {"method": "r²SCAN+U", "program": "dft", "energy_above_hull_meV_per_atom": 58, "magnetic_order": "antiferromagnetic"}, "notes_on_the_results": {"notes": ["By Löwdin's projections, Re's d orbitals hold 4.69 electrons, and dxy + dx²−y² − (dxz + dyz)/2 − dz² is −0.29, with z along the axis of Vzz. These counts move charge from anions to cations, so they compare only between sites with like neighbours, and to about 0.03 electron. A positive imbalance makes Vzz more positive, but uneven p orbitals, which aren't counted, often outweigh it.", "Where the asymmetry is near 1, Vzz's sign and axis say little.", "The remaining notes are on the crystal's structure and ground state.", "The electrons with a U may settle in several states, and this is the lowest that a search found in this cell.", "The crystal has moments on Re, which has no U, and in our tests on such compounds so narrow a gap in r²SCAN+U was typically a seventh of HSE06's."]}, "run_times": {"this_property": ["r²SCAN+U single point with electric field gradients (20 atoms, 200 k-points, spin-polarised, 800 eV cutoff): 2.2 min on 16 vCPUs (AMD EPYC).", "r²SCAN+U single point (20 atoms, 200 k-points, spin-polarised): 75 s on 16 vCPUs (AMD EPYC).", "Together these used 56 vCPU-minutes."]}}